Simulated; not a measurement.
{"formula": "Cu2Al3", "space_group": "P-3m1", "property": "phonon-limited electrical resistivity", "method": {"name": "Harmonic phonons and their coupling to the electrons by linear response in r²SCAN, without spin–orbit coupling, and then the Boltzmann equation, whose result our own script scales to the converged plasma energy", "program": "our DFT code", "known_error": "In our tests it gave 0.35 to 1.6 times the measured resistivities of 37 compounds, and typically 0.85 times."}, "notes": ["The mesh of phonons stands for a supercell 12 Å wide. The electrons' smearing of 0.4 eV, with which the phonons were calculated, can hide a weak charge-density wave. For the sums over the Fermi surface, the phonons and their coupling were interpolated onto a much denser mesh.", "The resistivity that is given without an axis is the inverse of the conductivity's mean over directions, the mean free path is a mean too, and the plasma energy a root mean square.", "The wire is a square one along the best of three directions at right angles, whose walls scatter every electron diffusely. Wires in other directions may differ: in our two tests on cubic metals, they gave up to 7% more in NiAl, and about twice as much in ReO₃.", "In our tests on 20 superconductors, λ in r²SCAN was typically 1.5 times the value inferred from experiment."], "caution": "Some of these results are doubtful; see the notes after them.", "structure": {"cell": {"a": 4.1, "c": 4.995}, "sites": [["Cu", "2d", "1/3", "2/3", 0.1602], ["Al", "1a", 0, 0, 0], ["Al", "2d", "1/3", "2/3", 0.6501]], "relaxed_in": "r²SCAN", "starting_structure": "a calculated one from the Materials Project"}, "values": {"resistivity_300K_microohm_cm": 6.6, "resistivity_by_axis_300K_microohm_cm": {"a": 6.2, "c": 7.6}, "resistivity_rise_300K_percent_per_K": 0.39, "resistivity_77K_microohm_cm": 0.79, "resistivity_of_8nm_wire_along_best_of_three_axes_300K_microohm_cm": 24, "current_weighted_mean_free_path_300K_nm": 22, "drude_lifetime_300K_fs": 19, "electronic_thermal_conductivity_by_wiedemann_franz_300K_W_per_m_K": 110, "plasma_energy_eV": 6.2, "plasma_energy_by_axis_eV": {"a": 6.4, "c": 5.8}, "root_mean_square_fermi_speed_1e6_m_per_s": 1.06, "states_of_both_spins_at_fermi_level_per_eV_per_atom": 0.19, "electron_phonon_coupling_lambda": 0.23, "transport_electron_phonon_coupling": 0.23, "phonon_energy_below_which_half_of_the_transport_coupling_lies_meV": 21, "phonon_energy_below_which_half_of_the_resistivity_at_77K_lies_meV": 16}, "ground_state": {"method": "r²SCAN", "program": "our DFT code", "energy_above_hull_meV_per_atom": 29, "magnetic_order": "none"}, "repeats": [{"of": "the Boltzmann equation for a metal", "report": ["Resistivity: VASP repeated it on the same r²SCAN crystal, by moving atoms in a supercell of 135 atoms, 12.3 Å wide, and worked out the matrix elements between 600 points of the Fermi surface. From those, our own solver of the Boltzmann equation gives 6.53 μΩ cm. It is 6.14 in the plane of a and b, and 7.48 along c. By Ziman's formula it rises by 0.390% per K, and falls to 0.77 μΩ cm at 77 K. VASP's bands give a plasma energy of 6.20 eV, and so a lifetime of 19.5 fs. Scaled to that resistivity, our DFT code's mean free path would be 22.6 nm. The wire wasn't repeated.", "VASP took the crystal as our DFT code had relaxed it, so that structure is unchecked. The mean free path is our DFT code's own, scaled by the ratio of the two codes' resistivities. VASP's values come from a supercell of 135 atoms, 12.3 Å wide, with phonons that are interpolated plainly. The repeat's resistivity is from our own solver of the Boltzmann equation, on VASP's matrix elements."], "run_times": {"this_calculation": ["Our DFT code, r²SCAN DFPT electron–phonon coupling with its ground state and Boltzmann resistivity (5 atoms, 486 k-points, 18-point q-mesh, 9,216-point fine k- and q-mesh): 12 min on 16 vCPUs (AMD EPYC)."]}}], "notes_on_the_results": {"notes": ["In μΩ cm, the resistivity is 1207 times the transport coupling, λ_tr, over the square of the plasma energy in eV, times 0.92 for how fully 300 K excites the phonons, and times 0.99 for the rest: the current favours the states that scatter least, and the bands change within kT of the Fermi level. The rise with temperature and the value at 77 K are by Ziman's formula, which at 77 K lay 10 to 80% above the full Boltzmann equation in our tests.", "The mean free path isn't scaled to the converged plasma energy, and its convergence with the mesh for the Fermi surface wasn't checked. With an eighth of the points on the mesh for the Fermi surface, the resistivity comes out 2% lower, and changes by up to 2% along single directions, and the wire's differs by 1%. The full mesh's density of states is within 3% of the converged one. The phonons' own mesh wasn't refined. At q = (0.5, 0, 0) and q = (0.5, 0, 0.5) in the reciprocal axes of the cell that is given, where a distortion would double the primitive cell, the phonons are merely interpolated, so an instability there could be missed."]}, "run_times": {"this_property": ["Our DFT code, r²SCAN single point, 2 runs (5 atoms): 4 s (144 k-points) and 8 s (1,152 k-points) on 4 vCPUs (Intel Xeon).", "Our DFT code, r²SCAN relaxation (5 atoms, 486 k-points, 4 steps): 10 s on 4 vCPUs (AMD EPYC).", "Our DFT code, r²SCAN DFPT electron–phonon coupling with its ground state, Boltzmann resistivity and Eliashberg equations (5 atoms, 486 k-points, 18-point q-mesh, 9,216-point fine k- and q-mesh): 18 min on 16 vCPUs (AMD EPYC).", "Together these used 4.7 vCPU-hours."]}}